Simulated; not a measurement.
{"series": "Capture at the (-2/-3) level of Ir on a cation's site, in several hosts", "what_changes": "the host", "about": "These values are gathered from the members' own records, and the series may have further members that aren't given here. A pair of members is compared in the methods that have both. The methods disagree on it if two put it in opposite orders, each by more than any stated margin, and it's otherwise too close to tell if one is within that margin. Signs are counted likewise. A percentage is null where the mean size is within the margin. Agreement between methods doesn't show that they're right.", "quantities": [{"quantity": "the level above the valence band, in eV", "methods_and_checks": ["DFT, in supercells of 120 to 224 sites, with the screened hybrid HSE06, r²SCAN with 1/ε∞ of exact exchange (DD-r²SCAN), the middle-range hybrid HISS and plain r²SCAN. Each has its own band edges and its own curves, along the line between the two charges' minima. A small v is a vacancy. HSE06's levels passed their lab check, missing 55 measured ones, mostly in Si, Ge and GaN, by 0.13 eV on average (10% of the gap), while HISS's and r²SCAN's failed it. HSE06's differences within a host missed by 0.14 eV, nearly their own mean size, its only three in oxides were about 0.4 eV too shallow, and no gate oxide or silicon nitride was checked."], "members": [{"member": "Ir_Zr in monoclinic ZrO₂", "note": "-2 is never the stable charge.", "HSE06": 3.92, "DD-r²SCAN": 4.4, "HISS": 4.77, "r²SCAN": 3.12}, {"member": "Ir_Al in wurtzite AlN", "note": "Its own record has further notes.", "HSE06": 5.11, "DD-r²SCAN": 5.73, "HISS": 5.78, "r²SCAN": 4.55}, {"member": "Ir_Hf in monoclinic HfO₂", "note": "-2 is never the stable charge.", "HSE06": 4.1, "DD-r²SCAN": 4.68, "HISS": 4.96, "r²SCAN": 3.29}, {"member": "Ir_Si in β-Si₃N₄", "note": "Its own record has further notes.", "HSE06": 4.21, "DD-r²SCAN": 4.95, "HISS": 4.98, "r²SCAN": 3.62}, {"member": "Ir_Al in α-Al₂O₃", "note": "-2 is never the stable charge. -3 is never the stable charge. Its own record has further notes.", "HSE06": 7.0, "DD-r²SCAN": 8.34, "HISS": 7.94, "r²SCAN": 6.12}], "agreement": {"margin": 0.03, "all methods": {"on_each_member's_sign": {"agree": 5, "disagree": 0}, "on_each_pair's_order": {"agree": 9, "disagree": 0, "too_close_to_tell": 1}}, "DD-r²SCAN against HSE06": {"on_each_member's_sign": {"agree": 5, "disagree": 0}, "on_each_pair's_order": {"agree": 10, "disagree": 0}, "mean_difference": 0.752, "mean_absolute_difference_as_percent_of_the_mean_size": 15.4, "mean_absolute_difference_in_changes_between_members_as_percent_of_their_mean_size": 26.2}, "HISS against HSE06": {"on_each_member's_sign": {"agree": 5, "disagree": 0}, "on_each_pair's_order": {"agree": 9, "disagree": 0, "too_close_to_tell": 1}, "mean_difference": 0.818, "mean_absolute_difference_as_percent_of_the_mean_size": 16.8, "mean_absolute_difference_in_changes_between_members_as_percent_of_their_mean_size": 8.8}, "r²SCAN against HSE06": {"on_each_member's_sign": {"agree": 5, "disagree": 0}, "on_each_pair's_order": {"agree": 10, "disagree": 0}, "mean_difference": -0.728, "mean_absolute_difference_as_percent_of_the_mean_size": 15.0, "mean_absolute_difference_in_changes_between_members_as_percent_of_their_mean_size": 12.0}}}, {"quantity": "the mean of the two charges' relaxation energies, in eV", "methods_and_checks": ["DFT, in supercells of 120 to 224 sites, with the screened hybrid HSE06, r²SCAN with 1/ε∞ of exact exchange (DD-r²SCAN), the middle-range hybrid HISS and plain r²SCAN. Each has its own band edges and its own curves, along the line between the two charges' minima. A small v is a vacancy. These missed their lab check: 20 in HSE06, mostly in GaN, were too large by 0.17 eV on average (53% of their mean), as an offset and not a factor, though changes within a host were good to 28%."], "members": [{"member": "Ir_Zr in monoclinic ZrO₂", "note": "-2 is never the stable charge.", "HSE06": 0.88, "DD-r²SCAN": 0.93, "HISS": 1.03, "r²SCAN": 0.76}, {"member": "Ir_Al in wurtzite AlN", "note": "Its own record has further notes.", "HSE06": 0.79, "DD-r²SCAN": 0.85, "HISS": 0.86, "r²SCAN": 0.78}, {"member": "Ir_Hf in monoclinic HfO₂", "note": "-2 is never the stable charge.", "HSE06": 0.97, "DD-r²SCAN": 1.03, "HISS": 1.1, "r²SCAN": 0.85}, {"member": "Ir_Si in β-Si₃N₄", "note": "Its own record has further notes.", "HSE06": 1.25, "DD-r²SCAN": 1.29, "HISS": 1.3, "r²SCAN": 1.22}, {"member": "Ir_Al in α-Al₂O₃", "note": "-2 is never the stable charge. -3 is never the stable charge. Its own record has further notes. HSE06's, DD-r²SCAN's and r²SCAN's rest on an extended curve.", "HSE06": 2.85, "DD-r²SCAN": 2.92, "HISS": 2.84, "r²SCAN": 2.75}], "agreement": {"margin": 0.03, "all methods": {"on_each_member's_sign": {"agree": 5, "disagree": 0}, "on_each_pair's_order": {"agree": 9, "disagree": 0, "too_close_to_tell": 1}}, "DD-r²SCAN against HSE06": {"on_each_member's_sign": {"agree": 5, "disagree": 0}, "on_each_pair's_order": {"agree": 10, "disagree": 0}, "mean_difference": 0.056, "mean_absolute_difference_as_percent_of_the_mean_size": 4.2, "mean_absolute_difference_in_changes_between_members_as_percent_of_their_mean_size": 1.6}, "HISS against HSE06": {"on_each_member's_sign": {"agree": 5, "disagree": 0}, "on_each_pair's_order": {"agree": 10, "disagree": 0}, "mean_difference": 0.078, "mean_absolute_difference_as_percent_of_the_mean_size": 6.1, "mean_absolute_difference_in_changes_between_members_as_percent_of_their_mean_size": 8.9}, "r²SCAN against HSE06": {"on_each_member's_sign": {"agree": 5, "disagree": 0}, "on_each_pair's_order": {"agree": 9, "disagree": 0, "too_close_to_tell": 1}, "mean_difference": -0.076, "mean_absolute_difference_as_percent_of_the_mean_size": 5.6, "mean_absolute_difference_in_changes_between_members_as_percent_of_their_mean_size": 6.9}}}, {"quantity": "the classical barrier to capturing an electron, in eV, where the level is in the gap and the curves give one under 2.5", "methods_and_checks": ["DFT, in supercells of 120 to 224 sites, with the screened hybrid HSE06, r²SCAN with 1/ε∞ of exact exchange (DD-r²SCAN), the middle-range hybrid HISS and plain r²SCAN. Each has its own band edges and its own curves, along the line between the two charges' minima. A small v is a vacancy. These missed their lab check: half of 16 in HSE06 were 0.12 to 2.3 eV where the measured activation energy is under 0.09, so a high one doesn't show that the real capture is slow."], "members": [{"member": "Ir_Zr in monoclinic ZrO₂", "note": "-2 is never the stable charge.", "HSE06": 0.06, "HISS": 0.02, "r²SCAN": 0.03}, {"member": "Ir_Al in wurtzite AlN", "note": "Its own record has further notes. DD-r²SCAN's and HISS's rest on an extended curve.", "HSE06": 0.03, "DD-r²SCAN": 0.0, "HISS": 0.0, "r²SCAN": 0.06}, {"member": "Ir_Hf in monoclinic HfO₂", "note": "-2 is never the stable charge.", "HSE06": 0.08, "HISS": 0.04, "r²SCAN": 0.05}, {"member": "Ir_Si in β-Si₃N₄", "note": "Its own record has further notes."}, {"member": "Ir_Al in α-Al₂O₃", "note": "-2 is never the stable charge. -3 is never the stable charge. Its own record has further notes."}]}, {"quantity": "the classical barrier to capturing a hole, in eV, where the level is in the gap and the curves give one under 2.5", "methods_and_checks": ["DFT, in supercells of 120 to 224 sites, with the screened hybrid HSE06, r²SCAN with 1/ε∞ of exact exchange (DD-r²SCAN), the middle-range hybrid HISS and plain r²SCAN. Each has its own band edges and its own curves, along the line between the two charges' minima. A small v is a vacancy. These missed their lab check: half of 16 in HSE06 were 0.12 to 2.3 eV where the measured activation energy is under 0.09, so a high one doesn't show that the real capture is slow."], "members": [{"member": "Ir_Zr in monoclinic ZrO₂", "note": "-2 is never the stable charge. HSE06's is over 2.5. r²SCAN's rests on an extended curve."}, {"member": "Ir_Al in wurtzite AlN", "note": "Its own record has further notes. HSE06's is over 2.5."}, {"member": "Ir_Hf in monoclinic HfO₂", "note": "-2 is never the stable charge. HSE06's is over 2.5. r²SCAN's rests on an extended curve."}, {"member": "Ir_Si in β-Si₃N₄", "note": "Its own record has further notes. HSE06's is over 2.5."}, {"member": "Ir_Al in α-Al₂O₃", "note": "-2 is never the stable charge. -3 is never the stable charge. Its own record has further notes. HSE06's is over 2.5."}]}]}